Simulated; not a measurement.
{"material": "amorphous As₂₆Ge₂₁Te₄₃Se₁₀", "family": "infrared chalcogenide glasses", "design": {"base": "Te", "second": "Ge", "second_percent": 21, "third": "As", "third_percent": 26, "fourth": "Se", "fourth_percent": 10}, "nominal_atomic_percent": {"As": 26.0, "Ge": 21.0, "Se": 10.0, "Te": 43.0}, "method": "One cell of this glass, which learned potentials quenched from the melt and DFT then relaxed. One cell's values scatter about the glass's. The melts were cooled under a load, which was chosen to bring six trial glasses near their measured densities. So fast a quench leaves more disorder than a real glass has, and the composition may really crystallise or unmix. VASP then calculated the cells in r²SCAN+rVV10 at one k-point, without spin. A cell counts as relaxed if no force is over 0.15 eV/Å. A learned potential proposes how the ions follow a strain or a field, and directions in which it slides are pinned. That can leave one cell's modulus a fifth too high. The moduli are Voigt's averages, an upper bound. Neighbours are counted within 0.4 Å of the sum of their covalent radii but not across four-membered rings, and their means are over the atoms. The mean bond length averages each kind of bond's median. The formation energy is from the elements' crystals and molecules, whose runs had their own cutoff and k-meshes, with no correction. The electrons' responses are plain r²SCAN's. The spectrum is of independent electrons on a finer mesh, with the empty bands raised by HSE06's shift. Tauc's line is fitted where α is 100,000 to 400,000 per cm. The index is at 1550 nm, from that spectrum alone. The index leaves out the defects' absorption, below the Tauc gap or under 0.25 eV in r²SCAN. A nearly gapless cell's index can be a fifth from the others'.", "check_against_measurements": {"summary": "Against measurements on chalcogenide films and glasses, this method's mean error, and its root-mean-square error in a change, were: density 3% low and 4% (32 cases, and 1 with no value); Young's modulus 14% low and 20% (32 cases); index 7% high and 11% (18 cases); dielectric constant κ 4% high and 24% (8 cases, and 2 with no value); Tauc gap 22% low and 29% (27 cases). Over amorphous materials of all sorts, they were 1% high and 2% for 50 bond lengths, and 1% high and 13% for 53 coordination numbers. Between like materials the Tauc gap did no better than predicting no change. There were too few cases to judge dielectric constant κ. No formation energy or thermal conductivity was compared.", "properties": {"density": {"bar": "met", "least_change_taken_as_resolved": "10%"}, "Young's modulus": {"bar": "missed, with an error in a change of 20%, against a bar of 13% and 44% for predicting no change", "least_change_taken_as_resolved": "22%"}, "refractive index": {"bar": "missed, with an error in a change of 11%, against a bar of 3.5% and 22% for predicting no change", "least_change_taken_as_resolved": "13%"}, "mean bond length": {"bar": "missed, with an error in a change of 2.7% among films, against a bar of 2% and 22% for predicting no change", "least_change_taken_as_resolved": "4%"}, "mean coordination number": {"bar": "missed, with an error in a change of 13% (15% among films), against a bar of 10% and 69% for predicting no change", "least_change_taken_as_resolved": "17%"}}, "failed": {"Tauc gap, between like materials": "an error in a change of 29%, against a bar of 9% and 24% for predicting no change"}}, "atoms_in_the_cell": {"As": 26, "Ge": 21, "Se": 10, "Te": 43}, "density_g_per_cm3": 5.094, "youngs_modulus_gpa": 20.437, "mean_coordination": 2.7, "mean_bond_length_angstrom": 2.576, "formation_energy_ev_per_atom": 0.038, "bulk_modulus_gpa": 16.808, "shear_modulus_gpa": 7.877, "failures": [], "structure_from_the_learned_potential": {"cubic_cell_side_angstrom": 14.61, "positions_angstrom": {"As": [[8.185, 4.839, 2.293], [11.837, 2.367, 1.203], [10.987, 13.572, 2.816], [3.413, 6.754, 11.289], [4.298, 10.191, 14.413], [12.745, 0.222, 0.332], [7.02, 11.724, 8.164], [10.506, 10.316, 7.866], [14.109, 3.432, 1.303], [14.089, 2.5, 10.249], [11.372, 10.851, 4.197], [7.955, 7.28, 1.504], [11.87, 1.877, 11.141], [12.99, 13.781, 8.769], [10.775, 5.185, 11.351], [4.434, 6.089, 1.929], [13.033, 12.178, 2.897], [13.109, 6.185, 11.481], [13.563, 4.341, 8.703], [7.54, 0.957, 9.412], [10.702, 13.469, 0.367], [11.928, 1.212, 3.409], [1.73, 14.588, 7.511], [8.242, 11.392, 4.13], [10.347, 7.392, 2.139], [3.537, 5.855, 5.781]], "Ge": [[7.36, 4.502, 10.948], [2.813, 12.383, 7.073], [5.465, 13.898, 1.866], [10.933, 7.047, 14.424], [14.247, 11.084, 6.282], [5.741, 11.3, 4.38], [7.003, 7.805, 3.771], [10.633, 9.825, 2.067], [5.059, 4.423, 0.152], [12.302, 11.481, 9.156], [3.534, 12.534, 13.915], [5.327, 4.419, 9.383], [9.951, 7.47, 11.028], [10.948, 3.628, 6.211], [2.944, 10.837, 11.004], [2.193, 8.91, 14.16], [2.507, 1.261, 1.406], [1.359, 5.001, 8.638], [8.674, 10.486, 9.505], [9.333, 6.591, 7.496], [1.024, 6.597, 3.233]], "Se": [[9.788, 8.649, 13.1], [2.565, 4.844, 2.644], [2.466, 6.61, 13.557], [2.971, 13.097, 11.659], [4.289, 12.002, 2.622], [4.501, 1.305, 2.678], [14.445, 10.56, 8.601], [7.028, 3.301, 0.879], [5.574, 13.762, 14.122], [1.755, 11.327, 5.218]], "Te": [[5.062, 9.703, 12.001], [6.446, 13.337, 10.192], [11.476, 7.858, 8.886], [10.088, 4.703, 13.768], [13.343, 5.339, 2.933], [3.518, 10.335, 8.544], [1.602, 13.518, 0.722], [9.392, 11.981, 11.527], [2.974, 4.131, 10.68], [8.725, 0.604, 0.514], [12.654, 10.774, 0.687], [13.464, 7.15, 13.903], [7.641, 8.088, 10.038], [2.435, 3.64, 6.639], [13.428, 2.829, 6.586], [14.299, 4.031, 12.363], [5.983, 5.904, 12.817], [0.632, 1.83, 3.112], [10.754, 6.005, 5.264], [10.815, 0.544, 9.082], [8.257, 10.73, 1.48], [9.44, 3.936, 8.301], [6.124, 5.245, 3.955], [1.304, 7.399, 9.605], [4.703, 8.892, 4.434], [8.62, 8.998, 5.426], [1.174, 8.922, 1.965], [2.907, 0.598, 5.225], [0.769, 9.852, 12.133], [12.011, 11.04, 11.665], [5.466, 2.18, 7.878], [1.316, 7.318, 5.77], [9.737, 1.942, 4.669], [9.062, 12.821, 6.964], [5.155, 13.273, 6.098], [5.167, 6.502, 7.775], [12.986, 9.037, 5.211], [13.45, 0.209, 12.441], [13.13, 13.485, 6.155], [7.758, 14.326, 2.984], [7.02, 1.968, 11.76], [3.138, 2.76, 13.974], [3.467, 0.827, 9.282]]}}, "structure_relaxed_by_dft": {"cubic_cell_side_angstrom": 14.703, "positions_angstrom": {"As": [[8.216, 4.846, 2.02], [11.838, 2.376, 1.305], [11.105, 13.714, 3.066], [3.384, 6.868, 11.192], [4.36, 10.259, 14.471], [12.788, 0.241, 0.449], [7.097, 11.775, 8.111], [10.588, 10.232, 7.932], [14.103, 3.49, 1.235], [14.16, 2.501, 10.375], [11.416, 10.85, 4.369], [7.99, 7.387, 1.403], [11.92, 1.877, 11.224], [13.034, 13.77, 8.881], [10.885, 5.242, 11.47], [4.524, 6.107, 1.832], [13.088, 12.201, 3.088], [13.201, 6.27, 11.563], [13.672, 4.309, 8.759], [7.488, 0.913, 9.302], [10.711, 13.58, 0.643], [12.072, 1.288, 3.538], [1.636, 14.677, 7.618], [8.274, 11.441, 4.244], [10.381, 7.409, 2.184], [3.665, 5.962, 5.644]], "Ge": [[7.429, 4.471, 10.923], [2.873, 12.548, 7.082], [5.45, 13.883, 2.062], [10.997, 7.124, 14.547], [14.395, 11.115, 6.389], [5.764, 11.321, 4.668], [7.088, 7.807, 3.72], [10.671, 9.857, 2.186], [5.03, 4.432, 0.006], [12.357, 11.457, 9.206], [3.632, 12.653, 14.083], [5.445, 4.482, 9.265], [9.945, 7.511, 11.167], [11.011, 3.582, 6.367], [3.025, 11.091, 11.099], [2.26, 8.988, 14.102], [2.545, 1.254, 1.342], [1.386, 4.949, 8.643], [8.709, 10.53, 9.513], [9.318, 6.511, 7.619], [1.058, 6.642, 3.084]], "Se": [[9.719, 8.661, 13.247], [2.618, 4.876, 2.538], [2.387, 6.694, 13.441], [3.102, 13.335, 11.844], [4.398, 11.887, 2.745], [4.451, 1.248, 2.759], [14.559, 10.592, 8.709], [7.01, 3.283, 0.659], [5.678, 13.855, 14.4], [1.776, 11.37, 5.289]], "Te": [[5.162, 9.953, 12.041], [6.346, 13.409, 10.069], [11.475, 7.907, 9.012], [10.293, 4.712, 13.906], [13.455, 5.39, 2.947], [3.602, 10.547, 8.648], [1.657, 13.565, 0.82], [9.417, 12.009, 11.544], [3.099, 4.225, 10.638], [8.777, 0.66, 0.96], [12.719, 10.849, 0.85], [13.508, 7.364, 13.945], [7.656, 8.14, 10.131], [2.451, 3.81, 6.519], [13.47, 2.692, 6.719], [14.411, 4.097, 12.443], [5.971, 5.906, 12.757], [0.618, 1.917, 2.971], [10.85, 5.975, 5.439], [10.857, 0.416, 9.265], [8.256, 10.716, 1.597], [9.541, 3.885, 8.509], [6.241, 5.171, 3.78], [1.365, 7.414, 9.384], [4.804, 8.791, 4.496], [8.76, 8.94, 5.375], [1.449, 8.964, 1.899], [2.714, 0.675, 5.366], [0.837, 10.096, 12.168], [12.013, 11.029, 11.715], [5.41, 2.174, 7.842], [1.436, 7.484, 5.554], [9.836, 2.036, 4.652], [9.057, 12.992, 6.944], [5.076, 13.586, 5.977], [5.297, 6.57, 7.652], [13.122, 9.061, 5.3], [13.421, 0.231, 12.635], [13.356, 13.556, 6.26], [7.673, 14.314, 3.337], [6.971, 1.943, 11.668], [3.161, 2.692, 13.943], [3.374, 1.057, 9.346]]}}, "run_times": ["melt and quench on a learned NEP in LAMMPS, and an anneal on PET-MAD-S 1.6, 6 runs (100 atoms): 821 to 1,142 s each on 4 vCPUs (AMD EPYC).", "r²SCAN+rVV10 relaxation in VASP, 6 runs (100 atoms): 324 to 1,337 s each on 16 vCPUs (AMD EPYC, Intel Xeon).", "r²SCAN response to a field in VASP, with no result, 2 runs: 125 to 128 s each on 16 vCPUs (AMD EPYC).", "r²SCAN+rVV10 elastic constants in VASP, 6 runs (100 atoms): 693 to 1,136 s each on 16 vCPUs (AMD EPYC, Intel Xeon).", "HSE06 levels in VASP, 4 runs (100 atoms): 170 to 245 s each on 16 vCPUs (AMD EPYC, Intel Xeon).", "r²SCAN optical spectrum in VASP, 4 runs (100 atoms): 439 to 665 s each on 16 vCPUs (AMD EPYC).", "r²SCAN response to a field in VASP, 2 runs (100 atoms): 1,407 to 1,605 s each on 16 vCPUs (Intel Xeon).", "r²SCAN+rVV10 force constants in VASP, 2 runs (100 atoms): 600 to 739 s each on 16 vCPUs (AMD EPYC)."]}